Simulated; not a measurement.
{"formula": "BAs", "space_group": "F-43m", "property": "point defect", "of": {"defect": "interstitial H"}, "method": {"name": "HSE06 supercell at one k-point, with the atoms relaxed from where r²SCAN left them after a search in PBEsol, and corrected for its size, with r²SCAN's changes of energy in a larger supercell of 128 atoms", "program": "VASP 6.6.1, with our DFT code for the band gap and the permittivities, our DFT code for the step to the valence-band top, and pydefect 0.10.1 for the correction", "known_error": "This sort of defect wasn't checked systematically, but donors' levels deeper than 0.1 eV were 0.3 eV from measured ones on average, and anion vacancies' 0.5 eV; those tests had no larger supercell and no relaxation in the hybrid. Any check of this hybrid's levels against measurement, here or in the notes, used r²SCAN's step from the supercell's highest filled level to the valence-band top. None was repeated with the hybrid's own step, which is used here. That step is calculated in our DFT code, and is taken to be the same in VASP."}, "notes": ["Charges from +1 to −1 were calculated, in a supercell of 54 atoms whose images lie 10.1 Å apart. There, at one mean-value k-point, away from Γ, VASP relaxed twelve defect structures with PBEsol, and then, with r²SCAN, the best at each charge that the defect held. A relaxation stops, often at its first step in the second functional, once it is predicted to gain under 4 meV more in the first or 8 meV in the second, and that gain is counted. One that runs out of steps may have up to 50 meV left. The size correction (after Kumagai and Oba) uses a static permittivity of 9.4.", "Only the nearest neighbours are listed, so longer bonds may be left out.", "The remaining notes are on the crystal's structure and ground state.", "The gap in r²SCAN is typically 20 to 30% too narrow, by our tests."], "values": {"host_band_gap_eV": 1.83, "stable_charges": [1, 0, -1], "transition_levels": [{"charges": "+1/0", "above_valence_band_eV": 0.68, "below_conduction_band_eV": 1.15}, {"charges": "0/-1", "above_valence_band_eV": 1.03, "below_conduction_band_eV": 0.8}], "capture_of_a_carrier": {"charge_before": -1, "captures": "hole", "zero_phonon_line_eV": 1.03, "relaxation_energy_eV": 0.56, "mean_phonon_energy_meV": null, "huang_rhys_factor": null, "classical_barrier_to_nonradiative_capture_eV": null, "emission_peak_if_radiative_eV": 0.47, "emission_width_at_300_K_eV": 0.42}}, "structure": {"cell": {"a": 4.784}, "sites": [["B", "4a", 0, 0, 0], ["As", "4c", 0.25, 0.25, 0.25]], "relaxed_in": "r²SCAN", "starting_structure": "a measured one from the Crystallography Open Database"}, "ground_state": {"method": "r²SCAN", "program": "our DFT code", "energy_above_hull_meV_per_atom": 19, "magnetic_order": "none"}, "notes_on_the_results": {"notes": ["VASP then relaxed the perfect cell and three of the defect's structures in HSE06, on the same lattice. The perfect cell's atoms hardly moved. The valence-band top is the perfect cell's highest level, moved by HSE06's own step from its k-point to the true top, and the gap of 1.8 eV is HSE06's by our DFT code. The step from the perfect cell's highest filled level to the valence-band top is 0.38 eV, by two HSE06 runs in our DFT code on r²SCAN's structures: the perfect supercell at its one k-point, and the crystal's own cell on a k-mesh. Having only one k-point shifts that level, usually downwards through the exact exchange, and counting the step from it cancels that error.", "With r²SCAN, VASP also relaxed the states that are stable or nearly so in a larger supercell, of 128 atoms whose images lie 13.5 Å apart, and corrected them likewise. That changed their energies by 0.00 eV at +1, −0.10 eV at 0 and −0.16 eV at −1. HSE06 wasn't run in that cell, and its energies at those charges are given the same changes.", "As the Fermi level rises through the gap, the defect's charge goes from +1 to 0, then −1. (+1/0) lies 0.68 eV above the valence-band top and 1.15 eV below the conduction-band bottom. (0/−1) lies 1.03 eV above the valence-band top and 0.80 eV below the conduction-band bottom.", "Counting from the valence-band top, the study from r²SCAN's energies, in the same gap, has (+1/0) at 0.63 eV; (0/−1) at 1.09 eV.", "At a charge of +1, it has 1 B at 1.25 Å. At a charge of 0, with one unpaired electron and 69% of the atoms' spin on one As and one B, it has 1 B at 1.20 Å. At a charge of −1, it has 1 B at 1.21 Å.", "The defect's own relaxation in HSE06 gained 0.00 eV at +1, 0.01 eV at 0 and 0.01 eV at −1.", "From H₂ gas at 1000 K and 1 bar, whatever else that would form, H⁺ costs 2.43 eV with the Fermi level at the valence-band top.", "At a charge of −1 the defect can capture a hole from the valence-band top, which frees 1.03 eV. The atoms then move, and give 0.56 eV to phonons, so the emission peaks at 0.47 eV. By the forces that set off that motion, the phonons' mean energy is 32 meV, and so the Huang–Rhys factor is 18. That makes the band 0.31 eV wide at half its height in the cold, and 0.42 eV at 300 K. The two states' parabolas cross 0.10 eV up, which is the classical barrier to capture without light. Any error in HSE06's gap passes into these energies. The atoms' path between the two charges isn't known, so the phonons' energy, the Huang–Rhys factor and the barrier can't be trusted. In our one test, HSE06 put the emission of C in GaN 0.6 eV too low."]}, "run_times": {"this_property": ["Our DFT code, r²SCAN single point (2 atoms, 7×7×7 k-mesh): 3 s on 4 vCPUs (AMD EPYC).", "Our DFT code, HSE06 single point with band energies (2 atoms, 8×8×8 k-mesh, bands at 2 k-points): 8 s on 16 vCPUs (AMD EPYC).", "Our DFT code, r²SCAN single point with band energies (2 atoms, 9×9×9 k-mesh, bands at 4 k-points): 4 s on 4 vCPUs (AMD EPYC).", "Our DFT code, r²SCAN DFPT Γ-point phonons, permittivity and Born charges with their ground state (2 atoms, 7×7×7 k-mesh, 7×7×7 k-mesh for the density and further k-points of its own for the field's response): 9 s on 4 vCPUs (AMD EPYC).", "pydefect, finite-size charge corrections, 17 runs: 2 to 4 s each on 4 vCPUs, summing to 37 s.", "Our DFT code, HSE06 single point of the perfect supercell for the step to the valence-band top (54 atoms, 1 k-point): 36 s on 16 vCPUs (Intel Xeon).", "Our DFT code, HSE06 single point with band edges for the step to the valence-band top (2 atoms, 891 k-points): 61 s on 16 vCPUs (Intel Xeon).", "Its runs, timed or not, include those on the perfect crystal, and the semilocal search for the defect's structures."]}}